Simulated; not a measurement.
{"formula": "SrCaAg4In2", "space_group": "R-3m", "property": "electric field gradients and quadrupole couplings", "method": {"name": "r²SCAN", "program": "dft", "known_error": "In our tests on 74 crystals, 83 quadrupole couplings of various elements lay typically 10% from the measured ones, and within 25% four times in five, though small ones can be far off."}, "notes": ["The gradients are for atoms at rest. Vzz is the tensor's principal value of largest size. A coupling is the size of eQVzz/h, for the isotope's tabulated quadrupole moment Q (Stone, IAEA, INDC(NDS)-0833, 2021). A site's number counts its element's sites in the structure's order.", "Spin–orbit coupling is left out, which can move the gradients at and beside In. In our tests it moved some heavy elements' by next to nothing, and Bi's in Bi₂Se₃ by over half."], "caution": "Some of these results are doubtful; see the notes after them.", "values": {"sites": {"Sr": {"Vzz_1e21_V_per_m2": -2.08, "asymmetry": 0.0, "isotope": "87Sr", "quadrupole_coupling_size_MHz": 15.3, "highest_NQR_line_MHz": 2.55}, "Ca": {"Vzz_1e21_V_per_m2": -0.82, "asymmetry": 0.0, "isotope": "43Ca", "quadrupole_coupling_size_MHz": 0.81, "highest_NQR_line_MHz": 0.173}, "Ag1": {"Vzz_1e21_V_per_m2": 8.04, "asymmetry": 0.0}, "Ag2": {"Vzz_1e21_V_per_m2": 11.3, "asymmetry": 0.0}, "In": {"Vzz_1e21_V_per_m2": 12.3, "asymmetry": 0.0, "Vzz_axis": "along c", "isotope": "115In", "quadrupole_coupling_size_MHz": 230, "highest_NQR_line_MHz": 38.3}}}, "structure": {"cell": {"a": 4.826, "c": 28.727}, "sites": [["Sr", "3a", 0, 0, 0], ["Ca", "3b", 0, 0, 0.5], ["Ag", "6c", 0, 0, 0.1117], ["Ag", "6c", 0, 0, 0.3979], ["In", "6c", 0, 0, 0.2443]], "relaxed_in": "r²SCAN", "starting_structure": "a calculated one from the Alexandria database"}, "ground_state": {"method": "r²SCAN", "program": "dft", "energy_above_hull_meV_per_atom": 63, "magnetic_order": "none"}, "notes_on_the_results": {"notes": ["By Löwdin's projections, In's p orbital along the axis of Vzz holds 0.87 electrons, and the two across it 0.95 each on average. These counts move charge from anions to cations, so they compare only between sites with like neighbours, and to about 0.03 electron. In our tests an imbalance of under 0.2 electron followed the gradient poorly.", "At Sr, Ca, Ag1 and Ag2, a coarser mesh of k-points may change the gradient by up to a quarter, or by 0.04 × 10²¹ V/m² where it is small."]}, "run_times": {"this_property": ["r²SCAN single point with electric field gradients, 2 runs (8 atoms): 9 s (1,323 k-points) and 19 s (2,646 k-points) on 16 vCPUs (AMD EPYC).", "r²SCAN single point (8 atoms, 500 k-points): 26 s on 4 vCPUs (AMD EPYC).", "Together these used 9.2 vCPU-minutes."]}}